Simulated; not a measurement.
{"step": "SiH2N(CH3)2* → SiHN(CH3)2* + H*", "face": "W(110)", "about": "Part of a network of reactions for the thermal atomic layer deposition of W on itself. The slab was cut from the crystal at rev-vdW-DF2's lattice (a = 3.172 Å), and is 6.7 Å thick, with its lowest 50% of atoms held. In rev-vdW-DF2's tests of this slab with Cl, CO and an adatom, a finer k-mesh than the energies' moved an energy of adsorption by up to 0.04 eV (2.1%), a wider cell (where the site was the same) by 0.010 eV (0.5%), and more held layers by 0.02 eV (0.8%), where the percentages are of those energies' mean size.", "method": "Plane-wave PAW DFT in our DFT code. rev-vdW-DF2 made the structures and vibrations, from starts that learned potentials proposed, and r²SCAN+rVV10, optB88-vdW and RPBE are single points on those structures. optB88-vdW is close kin to rev-vdW-DF2, so their agreement shows little, and RPBE has no dispersion, so it binds large fragments too weakly. A star marks what is adsorbed. Each fragment is alone in its cell on a clean face, where a film that grows is crowded and rough. Energies are electronic, with no zero-point energy unless they say so. The slab is W64, with its lowest 32 atoms held, in a cell of 1.14 nm² by 25 Å, with a dipole correction. Its k-mesh is 3×3 for structures and 3×3 for energies, which are extrapolated from a Gaussian smearing of 0.2 eV. Each energy had a search for lower electronic states. rev-vdW-DF2's also tested for a magnet, and the other methods have spin only where it found one. Wavenumbers are with the slab held still, so by the reduced mass the stretch of a bond to one of its atoms is too low, by up to about half where that atom is much the lighter. Reactants and products are each at their lowest found, and apart, from runs that aren't among those timed here. Atoms count as bonded within 1.22 times the sum of their covalent radii plus 0.1 Å, and hollows of different stacking aren't told apart.", "search": "The learned potential PET-MAD began 18 scans and 40 guesses with the bonds half made, and refined the lowest, which it also tried at 24 other places. Another learned potential climbed from 32 copies of the lowest tops. DFT tried 4 of the lowest paths, and a lower one may exist. Moves between sites and conformers are taken to be faster than the step. One calculator jumped between all these structures, which is the likely cause of any warning on its trajectory's energy.", "known_errors": ["Against 15 barriers of small molecules on Ru, Rh, Ir and NiAl, derived from measurements (three are those of functionals that match molecular beams, one of them RPBE), the mean absolute error was 0.41 eV (46% of the mean size) in rev-vdW-DF2, 0.50 (55%) in r²SCAN+rVV10, 0.35 (39%) in optB88-vdW and 0.16 (18%) in RPBE. On average rev-vdW-DF2 put the 7 from the gas 0.56 eV (77%) too low, the 5 splittings on the surface 0.29 eV (31%) too low and the 3 recombinations 0.28 eV (22%) too high. In rev-vdW-DF2, 29 differences between them of over 0.2 eV (0.87 on average) were 58% off, and 86% had the right sign. So rev-vdW-DF2 missed our pass mark (0.2 eV and 25%, with differences under 50% off and 85% right in sign). RPBE met it. Trends between faces are barely tested. No measured case had a halogen, a precursor or a large ligand, or was on Mo or a silicide.", "A random 162 steps were searched again on PET-MAD alone, about three times as hard and from another seed. In rev-vdW-DF2 its top was over 0.1 eV lower (about 14% of a typical barrier) in 24, and that much higher in 11. Only 10 of the lower ones were converged saddles that lead to the products, and those were at most 0.5 eV lower.", "As a test of the program alone, VASP made r²SCAN+rVV10 single points on the same structures for 1099 steps of smaller fragments without spin. Its barriers differed from our DFT code's by a mean 0.004 eV (0.6% of their mean size), and by at most 0.03."], "outcome": "The top is a saddle that was converged on DFT's forces, with a negative curvature along its mode. DFT relaxations from its two sides gave the structures before and after it. Those could stop at 0.05 eV/Å, so either may be a shelf and no true minimum.", "top_above_the_reactants_eV": {"rev-vdW-DF2": 0.14, "r²SCAN+rVV10": 0.08, "optB88-vdW": 0.19, "RPBE": -0.28, "range": "0.47 eV, 272% of their mean size (0.11 eV without RPBE)"}, "reaction_energy_eV": {"rev-vdW-DF2": -0.33, "r²SCAN+rVV10": -0.4, "optB88-vdW": -0.26, "RPBE": -0.25, "range": "0.15 eV, 48% of their mean size (0.14 eV without RPBE)", "signs": "agree"}, "rates": {"about": "By transition-state theory, at kT/h over the highest in free energy of the top and the two sides, with no tunnelling, diffusion or count of equivalent paths. Where two fragments meet, a constant is per site, and is to be multiplied by both coverages. The adsorbate's atoms vibrate harmonically on a rigid slab, with imaginary modes and those under 50 cm⁻¹ raised to that, which understates the entropy of what is loosely bound.", "°C": [200, 300, 400], "forward": "In every method its free energy only falls, so it's at the theory's ceiling of kT/h, about 1e13 per s.", "backward": {"rev-vdW-DF2_zero_point_change_to_the_top_eV": -0.05, "rev-vdW-DF2_prefactor_over_the_top_at_300_°C_per_s": "5.0e+14", "log10_rate_constant_per_s": {"rev-vdW-DF2": [9.2, 10.0, 10.5], "r²SCAN+rVV10": [8.5, 9.4, 10.0], "optB88-vdW": [9.9, 10.5, 11.0], "RPBE": [10.0, 10.6, 11.1], "range": [1.5, 1.2, 1.1], "range_without_RPBE": [1.4, 1.1, 1.0]}}}, "in_rev-vdW-DF2": {"apart": {"SiH2N(CH3)2*": "N to 1 W; Si to 3 W; H to 1 W", "SiHN(CH3)2*": "N to 1 W; Si to 3 W; H to 1 W", "H*": "H to 3 W"}, "along_the_path": {"before": {"eV_against_the_top_on_the_structures_mesh": -0.02, "parting_Si10–H11_Å": 1.76, "bonded": "Si to 3 W; H to 1 W (×2)"}, "top": {"eV_against_the_top_on_the_structures_mesh": 0.0, "parting_Si10–H11_Å": 1.98, "bonded": "Si to 3 W; H to 1 W (×2)"}, "after": {"eV_against_the_top_on_the_structures_mesh": -0.43, "parting_Si10–H11_Å": 3.38, "bonded": "Si to 4 W; H to 3 W; H to 1 W"}}, "at_the_top": {"bonds_to_the_slab_Å": {"Si10–W(s)": [2.47, 2.49, 2.67], "H11–W(s)": [1.8], "H12–W(s)": [1.84]}, "own_bonds_Å": {"C1–N5": 1.46, "N5–C6": 1.46, "N5–Si10": 1.71, "Si10–H12": 1.73}, "bader_charge_e": -0.46, "bader_charges_e": {"C1": 0.35, "N5": -1.46, "C6": 0.35, "Si10": 1.14}, "work_function_eV": {"clean": 5.02, "with_it": 4.22}, "d_band_centre_of_the_bonded_atoms_when_clean_eV": 0.0, "largest_move_of_a_slab_atom_Å": 0.07, "wavenumbers_cm-1": "420i 44 55 78 106 157 188 196 214 265 333 367 387 406 696 980 992 1055 1079 1125 1162 1278 1399 1422 1425 1435 1445 1469 1604 1674 2897 2902 2938 2947 3015 3018", "structure_Å": "C1 0.00 0.00 4.30; H2 -0.78 0.31 5.01; H3 -0.44 -0.70 3.58; H4 0.79 -0.53 4.86; N5 0.55 1.16 3.61; C6 1.22 2.11 4.48; H7 2.04 1.63 5.03; H8 1.63 2.95 3.90; H9 0.51 2.52 5.22; Si10 0.53 1.27 1.90; H11 -1.28 0.50 1.73; H12 0.96 2.95 1.88; W(s) 2.10 0.17 0.05; W(s) 1.18 2.82 0.06; W(s) -0.69 0.17 0.06"}}, "notes": ["In RPBE the top lies below the reactants or the products, so the barrier is only the rise to the higher of those."], "run_times": ["a search for a fragment's poses with the learned potential PET-MAD (76 atoms): 347 s on 16 vCPUs (Intel Xeon).", "a search for a step's saddles with the learned potential PET-MAD (76 atoms): 476 s on 16 vCPUs (AMD EPYC).", "rev-vdW-DF2 search for a saddle and its ends in our DFT code, with the learned potential PET-MAD choosing the steps, 2 runs (76 atoms): 681 to 1,417 s each on 16 vCPUs (AMD EPYC, Intel Xeon).", "rev-vdW-DF2 relaxation of a slab in our DFT code (64 atoms): 78 s on 16 vCPUs (Intel Xeon).", "rev-vdW-DF2 single point on a slab in our DFT code, with a search for lower electronic states, 3 runs (64 to 76 atoms): 122 to 387 s each on 16 vCPUs (AMD EPYC, Intel Xeon).", "r²SCAN+rVV10 single point on a slab in our DFT code, with a search for lower electronic states, 2 runs (64 to 76 atoms): 151 to 182 s each on 16 vCPUs (AMD EPYC).", "optB88-vdW single point on a slab in our DFT code, with a search for lower electronic states, 2 runs (64 to 76 atoms): 45 to 82 s each on 16 vCPUs (AMD EPYC, Intel Xeon).", "RPBE single point on a slab in our DFT code, with a search for lower electronic states, 2 runs (64 to 76 atoms): 29 to 81 s each on 16 vCPUs (AMD EPYC).", "searches for saddles and their ends with a learned potential, and not DFT (76 atoms): 16 s on one shared H100.", "rev-vdW-DF2 force constants of an adsorbate by finite differences in our DFT code, 2 runs (76 atoms): 1,493 to 4,105 s each on 16 vCPUs (Intel Xeon)."]}